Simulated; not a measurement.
{"formula": "C18H20N4NiO6", "space_group": "P-1", "property": "band gap and magnetic moments under pressure", "method": {"name": "r²SCAN+rVV10, from cells of slightly less and more volume with the shape and atoms relaxed, at 0 K", "program": "dft", "known_error": "In our tests of r²SCAN on nine mostly stiff crystals without moments, the gap's dE/d ln V was on average 1.0 eV from the measured one and its dE/dP 7 meV per GPa, though a soft crystal's error per GPa can be many times that, and those tests say nothing of a magnet's slopes."}, "notes": ["Its molecules, chains or layers are only weakly bound to one another, so the modulus, and any slope per GPa, is rough.", "The remaining notes are on the crystal's structure and ground state.", "Without a U, the gap in r²SCAN+rVV10 of a compound with moments on an open d shell can be several times too narrow.", "r²SCAN+rVV10 can choose the wrong magnetic order, or give one to a crystal that really has none."], "caution": "The crystal's structure or ground state is in some doubt; see the notes after the results.", "structure": {"cell": {"a": 6.825, "b": 8.489, "c": 8.704, "alpha": 100.89, "beta": 112.64, "gamma": 103.88}, "sites": [["N", "2i", 0.1317, 0.9873, 0.2497], ["N", "2i", 0.2637, 0.0652, 0.5393], ["H", "2i", 0.0715, 0.6474, 0.0701], ["H", "2i", 0.1674, 0.4453, 0.2361], ["H", "2i", 0.2752, 0.9765, 0.9022], ["H", "2i", 0.1806, 0.2366, 0.3939], ["H", "2i", 0.3148, 0.8494, 1.0087], ["H", "2i", 0.3166, 0.5347, 0.558], ["H", "2i", 0.3175, 0.1371, 0.6658], ["H", "2i", 0.3006, 0.526, 0.8607], ["H", "2i", 0.3748, 0.8263, 0.7245], ["H", "2i", 0.4843, 0.5354, 0.1735], ["Ni", "1a", 0, 0, 0], ["C", "2i", 0.1362, 0.6854, 0.2113], ["C", "2i", 0.1675, 0.8495, 0.3051], ["C", "2i", 0.1893, 0.5737, 0.3052], ["C", "2i", 0.191, 0.1116, 0.393], ["C", "2i", 0.2514, 0.8978, 0.4887], ["C", "2i", 0.2735, 0.6242, 0.4882], ["C", "2i", 0.3067, 0.7871, 0.5834], ["C", "2i", 0.3778, 0.2769, 0.0151], ["C", "2i", 0.4787, 0.5363, 0.9233], ["O", "2i", 0.1944, 0.8764, 0.9249], ["O", "2i", 0.2463, 0.2339, 0.0804], ["O", "2i", 0.4009, 0.1733, 0.9019]], "relaxed_in": "r²SCAN+rVV10", "starting_structure": "a measured one from the Crystallography Open Database"}, "values": {"gap_slope_with_pressure_meV_per_GPa": null, "gap_slope_with_log_volume_eV": null, "least_direct_gap_slope_with_log_volume_eV": 2.99, "log_moment_slope_with_log_volume": null, "hydrostatic_bulk_modulus_GPa": 22.4}, "ground_state": {"method": "r²SCAN+rVV10", "program": "dft", "energy_above_hull_meV_per_atom": 132, "band_gap_eV": 3.11, "magnetic_order": "ferromagnetic", "kind_of_order_is_decided_in_this_method": false}, "notes_on_the_results": {"notes": ["With 2% less and more volume (steps of 0.02 in ln V), and the shape and atoms relaxed, in the same magnetic order, the pressure changes by +0.48 and −0.42 GPa, which is a bulk modulus of 22.4 GPa. Each 1% of volume changes a by 0.52%, b by 0.30% and c by −0.07%, and the angles too.", "The r²SCAN+rVV10 gap changes by −45 meV when squeezed and by +3 meV when stretched. Those make no single slope, as the bottom of the conduction bands moves to another k-point when squeezed. The squeezed side alone gives a dE/d ln V of 2.25 eV and the stretched side 0.14, and neither counts as a result.", "The least direct gap changes by −63 meV when squeezed and by +57 meV when stretched, so its dE/d ln V is 2.99 eV and its dE/dP is −133.3 meV per GPa.", "The moments are too weak for a slope, at 0.044 μB per atom. From the squeezed cell to the stretched one, the integral of the spin density's size is 0.044, 0.044 and 0.044 μB per atom.", "The remaining notes are on the crystal's structure and ground state.", "The magnetic order is undecided, since the lowest states are too close to rank with confidence.", "The gap depends on the order: in r²SCAN+rVV10 and on the same k-points, another state, with opposed spins and no net moment, has a gap that is 0.14 eV wider."]}, "run_times": {"this_property": ["r²SCAN+rVV10 relaxation in a fixed cell, 11 runs (49 atoms, 100 k-points, spin-polarised): from 43 s (1 step) to 2.8 min (9 steps) on 16 vCPUs (AMD EPYC), summing to 21 min.", "r²SCAN+rVV10 single point with band energies, 3 runs (49 atoms, 100 k-points, spin-polarised): from 37 s (bands at 51 k-points) to 47 s (bands at 50 k-points) on 16 vCPUs (AMD EPYC), summing to 2.1 min.", "Together these used 6.2 vCPU-hours."]}}